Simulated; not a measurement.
{"property": "adsorption energy", "adsorbate": "F", "adsorbate_name": "fluorine atom", "adsorbate_formula": "F", "surface": "a free sheet of graphene", "series": ["Adsorption of single atoms on a free sheet of graphene, changing the element", "Adsorption of the radicals CH3, NH2, OH and F on a free sheet of graphene, changing the element", "Adsorption of F on layered materials, changing the material"], "definition": "The energy of the slab with one adsorbate, less those of the relaxed clean slab and the free adsorbate, so that a negative one means binding. It has no zero-point, thermal or spin–orbit term.", "method": "Plane-wave PAW DFT, with a dipole correction and Gaussian smearing of 0.2 eV, extrapolated to none. r²SCAN+rVV10 relaxed the slabs at a cutoff of 570 eV with a shifted 3×3 mesh. rev-vdW-DF2 and RPBE-D3 are self-consistent single points on those structures, at 510 eV. D3 is the dftd3 library's, with zero damping for RPBE. The free adsorbate is in a box, at Γ with 0.01 eV of smearing. The DFT code's cutoffs are the middle of a smooth edge, and its single points have its search for lower electronic states. The slab's runs have no spin, and that with the adsorbate was tested for a magnetic state.", "slab": "The sheet has the bulk crystal's lattice, and one atom is held so that it can't drift. Its cell has 50 C, and one adsorbate on one side, which is 0.77 per nm².", "search": "The learned potential PET-MAD with D3 and another learned potential proposed poses from 128 starts and 8 further moves. DFT took a few steps in 1 trial, and went on to relax 1. The search didn't look for reactions with the surface or for sites beneath it, which may lie lower. Starts were put in contact, so a barrier may lie between the gas and a structure here.", "known_errors": "Against 9 measured energies of hydrocarbons, N₂ and CO on graphite or graphene, r²SCAN+rVV10 passed our check. It missed them by 0.01 eV on average (3% of their mean), and changes between like cases by 0.02 eV (7%). The other methods' errors in the energies were 6% in rev-vdW-DF2 and 6% in RPBE-D3. None of those adsorbates had F, so this case counts as unchecked. In 76 adsorptions of molecules on silicon and, less often, its oxide and nitride, mostly weak ones, the mean differences from our values corrected to CCSD(T) were 8% (0.05 eV) for r²SCAN+rVV10, 10% for rev-vdW-DF2, 12% for ωB97M-V, 15% for RPBE-D3 and 17% for HSE06-D3. In 70 random cases, two searches that were at least as thorough as this one differed by over 0.05 eV in five (by up to 1.2 eV, or about 50%), and in a sixth only one of them found a minimum with the molecule whole. So a lower structure is missed in a few per cent or more. In 25 cases, 1.3 to 2 times the area moved the energy by 0.02 eV on average (1%), and 0.19 at most. In 27 cases on nine crystalline faces, a slab half as thick again moved it by 0.01 eV on average (1%) and 0.08 at most, but on rutile TiO₂(110) the thickness moved it by up to 0.3 eV (12%).", "adsorption_energy_eV": {"r²SCAN+rVV10": -1.52, "rev-vdW-DF2": -1.88, "RPBE-D3": -1.53}, "the_same_from_half_of_F2_eV": {"r²SCAN+rVV10": -0.65, "rev-vdW-DF2": -0.7, "RPBE-D3": -0.55}, "in_r²SCAN+rVV10": {"geometry": {"about": "A bond here is a distance within 0.4 Å of the sum of two covalent radii, or 0.3 Å with H.", "binding": "It is bonded to 1 C of the surface.", "bonds_to_the_surface": {"adsorbate F to surface C (which had bonds to 3 C)": {"ang": [1.52], "bond_index_ICOBI": [0.66]}}, "height_of_its_lowest_F_over_the_outermost_C_ang": 1.97, "largest_move_in_the_slab_but_for_H_ang": {"C": 0.49}, "shortest_distance_to_its_periodic_images_ang": 12.27}, "parts_of_the_energy_eV": {"straining_the_slab": 0.86, "joining_the_two_in_those_shapes": -2.38}, "rVV10's_term_within_the_whole_eV": -0.07, "bader_charges_e": {"net_on_the_adsorbate's_atoms": -0.59, "at_its_closest_bonds_before_and_after": {"surface C (which had bonds to 3 C)": [0.0, 0.42]}}, "work_function_clean_and_covered_eV": [4.27, 5.05], "moments_muB": {"free_adsorbate": 1.0, "clean_slab": 0.0, "slab_with_the_adsorbate": 0.0, "of_which_on_the_adsorbate_by_hirshfeld": 0.0}, "vibrations": {"about": "Harmonic and unscaled. The slab is fixed but for atoms bonded to the adsorbate (unless 6.5 or more times as heavy as their partner), so some modes are partly the slab's. The zero-point change is with all of it fixed. The adsorbed list has only modes with over 12% of their kinetic energy on the adsorbate. Modes against the surface are rough, and those under 100 cm⁻¹ aren't listed.", "rougher_modes_mostly_of_the_slab's_atom_that_also_stretch_the_bond": [{"per_cm": 611, "largest_share_of_one_C–F_bond's_stretching": 0.87, "share_of_kinetic_energy_on_the_adsorbate": 0.09}], "change_of_zero_point_energy_on_adsorption_eV": 0.06}, "structure": {"about": "In Å, from the slab's nearest atom, with z along the outward normal.", "cell_ang": [[12.274, 0.0, 0.0], [-6.137, 10.629, 0.0], [0.0, 0.0, 17.0]], "adsorbate": ["F 0.00 0.00 1.52"], "nearest_atoms_of_the_slab": ["C 0.00 0.00 0.00", "C 1.25 0.72 -0.33", "C 0.00 -1.44 -0.33", "C -1.25 0.72 -0.33", "C 1.23 2.12 -0.40", "C -1.23 2.12 -0.40", "C -1.22 -2.13 -0.40", "C 1.22 -2.13 -0.40", "C 2.45 0.01 -0.40", "C -2.45 0.01 -0.40", "C 0.00 2.84 -0.40", "C -2.46 -1.42 -0.40", "C 2.46 -1.42 -0.40"]}}, "orbital_levels_from_the_vacuum_eV": {"about": "An empty level within 1.2 eV of the vacuum is left out.", "r²SCAN+rVV10": {"free_adsorbate": {"highest_filled": -10.74, "lowest_empty": -8.07}}}, "runs_below": "They are those on the slab with its adsorbate, and any that ran out of memory. The references' had like inputs, and are left out with their warnings. The first steps were stopped after six on purpose, which the DFT code can call a failure.", "run_times": ["relaxations with a learned potential, and not DFT (51 atoms): 5 s on one shared H100.", "search for poses with the learned potential PET-MAD-S 1.6.0 and D3 (51 atoms): 424 s on 16 vCPUs (AMD EPYC).", "r²SCAN+rVV10 first steps from several poses in the DFT code (51 atoms): 242 s on 8 vCPUs (AMD EPYC).", "r²SCAN+rVV10 forces at displaced structures, for vibrations, in the DFT code, 2 runs (51 atoms): 337 to 373 s each on 8 vCPUs (AMD EPYC).", "r²SCAN+rVV10 single point (51 atoms): 519 s on 8 vCPUs (AMD EPYC).", "rev-vdW-DF2 and RPBE single points (51 atoms): 41 s on 8 vCPUs (AMD EPYC)."]}